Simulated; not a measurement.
{"formula": "TaRh2Cu", "space_group": "Fm-3m", "property": "optical response and colour of a metal", "method": {"name": "r²SCAN", "program": "dft", "known_error": "In our tests on 21 metals, its reflectance near 633 nm missed the measured one by 4 percentage points in the median, but by 19 to 28 in copper, TiN and AuAl₂, and in an earlier test by 38 in VN."}, "notes": ["The spectrum is that of independent particles, without local fields or spin–orbit coupling. The free electrons' damping isn't calculated, but taken as 0.1 eV. The transitions between bands are smeared by 0.1 eV, and their lifetimes, which would smooth peaks and dips, are left out.", "A reflectance is a flat surface's at normal incidence, and the colour is that of its mirror reflection in daylight. They and ε are means over polarisations. The film is free-standing and has that mean ε, and the sunlight is AM1.5G. The sphere is far smaller than the wavelength, and a value for a range is a mean over photon energy. The dip is the lowest clear local minimum from 390 to 750 nm, and its place is only rough.", "r²SCAN puts the filled d bands of Cu too high, so any transitions from them begin too low, in a true metal by some tenths of an eV.", "The lowest plasmon is taken as the first energy at which ε₁ rises through zero with an ε₂ under 2, or under 5 if that zero is sharp. The strongest peak of energy loss can lie far higher. Over 8 eV ε₁ often grazes zero, so the plasmon can be many eV wide, and another zero could have counted. Its energy hasn't been tested against measurement."], "values": {"unscreened_plasma_energy_of_free_electrons_eV": 3.57, "lowest_plasmon_eV": 14.34, "interband_onset_eV": null, "reflectance_percent": {"450 nm": 56, "550 nm": 48, "633 nm": 40, "650 nm": 44}, "permittivity_at_633_nm": {"ε1": 5.0, "ε2": 12}, "dip_in_reflectance": {"wavelength_nm": 620, "reflectance_percent": 39}, "interband_ε2": {"0.5 eV": 37, "0.75 eV": 44, "1 eV": 49, "1.25 eV": 44, "1.5 eV": 35, "2 eV": 12, "3 eV": 22, "5 eV": 9.1}, "colour_CIELAB": {"L*": 74, "a*": -4, "b*": -8, "C*": 9}, "sunlight_absorbed_by_an_opaque_piece_percent": 43, "daylight_through_a_10_nm_film_percent": 23, "absorption_of_a_small_sphere_in_water_um2_per_um3": {"400 to 700 nm": 9.6, "700 to 1350 nm": 4.0}, "mean_interband_ε2_from_800_to_2500_nm": 43}, "structure": {"cell": {"a": 6.095}, "sites": [["Ta", "4a", 0, 0, 0], ["Rh", "8c", 0.25, 0.25, 0.25], ["Cu", "4b", 0.5, 0.5, 0.5]], "relaxed_in": "r²SCAN", "starting_structure": "a calculated one from the Open Quantum Materials Database"}, "ground_state": {"method": "r²SCAN", "program": "dft", "energy_above_hull_meV_per_atom": 0, "magnetic_order": "none"}, "notes_on_the_results": {"notes": ["The mean ε₁ first rises through zero at 0.48 eV, but with an ε₂ of 48 that is too damped to count as a plasmon. The lowest zero that is sharp, or has little loss, is the plasmon at 14.34 eV.", "Up to 8 eV, the mean ε₂ of the transitions between bands has local peaks of 49 at 1.0 eV, 28 at 2.6 eV, 27 at 3.8 eV and 11 at 5.8 eV. It is already over 1 at 0.3 eV, the lowest energy that is looked at, so no onset is given. A clear window, in which it stays under 1 just above the plasmon, is looked for only where the plasmon lies under 5 eV.", "Between 0.5 and 5 eV, a small sphere of it in water absorbs with its most prominent peak at 1.88 eV, where its cross-section for each volume is 14 μm² per μm³ and ε is 0.34 + 14i. By 5 eV that cross-section has risen further, to 55. The sphere's plasmon needs ε₁ near −3.5 and a small ε₂."]}, "run_times": {"this_property": ["r²SCAN single point with independent-particle optics (4 atoms, 1,024 k-points, 68 bands, k·p interpolation between the k-points): 25 s on 4 vCPUs (Intel Xeon)."]}}